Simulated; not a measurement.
{"formula": "Nb2CrFe", "space_group": "P4/mmm", "property": "relaxed structure and formation energy", "method": {"name": "r²SCAN", "program": "dft", "known_error": "On magnetic metals in our tests, it missed measured formation enthalpies by 0.08 eV per atom and volumes by 2% on average. Its competing phases and elements may have used any of our builds. Put on one zero, their energies agreed within 0.13 meV per atom in nine of ten, but about one magnetic run in fifty ended in another state."}, "notes": ["A learned potential took the relaxation's first steps, and DFT finished it. No distortion of lower symmetry was looked for, except any that an order of spins or orbitals brings, so the crystal may be unstable against one.", "The hull is built from a list of measured and predicted phases of these elements, in the same method. Most of those were relaxed by a learned potential and then loosely by DFT, which in a few left the potential's cell as it was.", "In our tests the cohesive energies of 22 transition metals missed by 0.4 eV per atom on average, and a compound carries its elements' errors in proportion.", "The states at the Fermi level are averaged over about 0.1 eV.", "The formation energy is relative to bcc Nb, antiferromagnetic bcc Cr and ferromagnetic bcc Fe.", "r²SCAN puts the magnetic metals Cr, Fe and Co too low in energy beside many of their compounds, so one that has been made can seem unstable, most of all where that element is among its competing phases. In our tests, the formation energies of CoSb, Co₂P, Zr₂Co, HfCo₂, FeGe, FeSi and Cr₃Si lay about 0.1 to 0.2 eV per atom above measured ones, but those of Pt's alloys with Cr or Fe (CrPt₃, FePt, FePt₃ and Fe₃Pt) lay about as far below.", "r²SCAN can give a metal moments that are too large, or that the real one lacks, and can choose the wrong order."], "values": {"formation_energy_eV_per_atom": 0.108, "energy_above_hull_meV_per_atom": 124, "cohesive_energy_eV_per_atom": 5.15, "band_gap_eV": 0.0, "states_at_fermi_level_per_eV_per_atom": 0.63, "unenhanced_sommerfeld_coefficient_mJ_per_K2_per_mol_of_atoms": 1.47, "density_g_per_cm3": 8.31, "volume_Å3_per_atom": 14.67, "magnetic_order": "ferromagnetic", "kind_of_order_is_decided_in_this_method": true, "net_moment_μB_per_formula_unit": 1.32, "dimensions_of_bonding": 3, "is_polar": false, "nearest_neighbours_Å": {"Nb–Cr": 2.67, "Nb–Fe": 2.67}, "neighbours": {"Nb": "4 Cr at 2.67 Å, 4 Fe at 2.67 Å and 6 Nb (4 at 3.08 and 2 at 3.10 Å)", "Cr": "8 Nb at 2.67 Å, 4 Fe at 3.08 Å and 2 Cr at 3.10 Å", "Fe": "8 Nb at 2.67 Å, 4 Cr at 3.08 Å and 2 Fe at 3.10 Å"}, "lowest_mixture_of_other_formulas": [{"formula": "Nb6Fe7", "space_group": "R-3m", "share_of_atoms": 0.464, "formation_energy_eV_per_atom": -0.033, "structure_is_from": "the Materials Project"}, {"formula": "Nb", "share_of_atoms": 0.286}, {"formula": "Cr", "share_of_atoms": 0.25}], "energy_above_that_mixture_meV_per_atom": 124}, "structure": {"cell": {"a": 4.35, "c": 3.101}, "sites": [["Nb", "2e", 0, 0.5, 0.5], ["Cr", "1a", 0, 0, 0], ["Fe", "1c", 0.5, 0.5, 0]], "relaxed_in": "r²SCAN", "before_relaxation": {"source": "a calculated one from the Alexandria database", "space_group": "P4/mmm", "cell": {"a": 4.355, "c": 3.091}, "sites": [["Nb", "2e", 0, 0.5, 0.5], ["Cr", "1a", 0, 0, 0], ["Fe", "1c", 0.5, 0.5, 0]]}}, "notes_on_the_results": {"notes": ["Another structure of this formula, one built by analogy in space group Fm-3m, lies 9 meV per atom above the crystal."]}, "run_times": {"relaxation_and_ground_state": ["The learned potential PET-OMat, first guess at the structure, which DFT may not use (4 atoms): 11 s on 4 vCPUs (AMD EPYC).", "r²SCAN single point, 9 runs (spin-polarised): from 9 s (4 atoms, 144 k-points) to 92 s (16 atoms, 128 k-points, light settings) on 4 vCPUs (Intel Xeon), summing to 6.0 min.", "r²SCAN relaxation, 2 runs (4 atoms, spin-polarised): 16 s (648 k-points, 6 steps) and 27 s (512 k-points, 7 steps) on 4 vCPUs (Intel Xeon).", "r²SCAN relaxation, 4 runs (spin-polarised): from 14 s to 22 s (both of those: 4 atoms, 3,564 k-points, 5 steps) on 16 vCPUs (Intel Xeon), summing to 70 s.", "r²SCAN single point, 11 runs (light settings): from 5 s (4 atoms, 512 k-points) to 49 s (16 atoms, 128 k-points, spin-polarised) on 4 vCPUs (Intel Xeon), summing to 4.1 min.", "r²SCAN single point (8 atoms, 1,782 k-points, spin-polarised): 22 s on 16 vCPUs (Intel Xeon).", "r²SCAN single point with band energies (4 atoms, 3,564 k-points, bands at 333 k-points, spin-polarised): 14 s on 16 vCPUs (Intel Xeon).", "Together these used 72 vCPU-minutes."]}}